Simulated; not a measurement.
{"step": "Ti(C2H5)I3* → TiI3* + C2H5*", "face": "Al₃Ti(110)", "about": "Part of a network of reactions for the thermal atomic layer deposition of Al3Ti on itself. The slab was cut from the crystal at rev-vdW-DF2's lattice (a = 3.833, c = 8.610 Å), and is 8.1 Å thick, with its lowest 57% of atoms held and Al outermost. In rev-vdW-DF2 it had the lowest surface energy of 23 endings of 9 low-index faces that aren't polar, each in its smallest cell, at chemical potentials midway between those of the film's equilibria with its two neighbouring solids. In rev-vdW-DF2's tests of this slab with Cl, CO and an adatom, a finer k-mesh than the energies' moved an energy of adsorption by up to 0.03 eV (1.9%), a wider cell (where the site was the same) by 0.007 eV (0.5%), and more held layers by 0.07 eV (4.5%), where the percentages are of those energies' mean size.", "method": "Plane-wave PAW DFT in our DFT code. rev-vdW-DF2 made the structures and vibrations, from starts that learned potentials proposed, and r²SCAN+rVV10, optB88-vdW and RPBE are single points on those structures. optB88-vdW is close kin to rev-vdW-DF2, so their agreement shows little, and RPBE has no dispersion, so it binds large fragments too weakly. A star marks what is adsorbed. Each fragment is alone in its cell on a clean face, where a film that grows is crowded and rough. Energies are electronic, with no zero-point energy unless they say so. The slab is Al66Ti18, with its lowest 48 atoms held, in a cell of 1.40 nm² by 25 Å, with a dipole correction. Its k-mesh is 2×2 shifted for structures and 3×3 shifted for energies, which are extrapolated from a Gaussian smearing of 0.2 eV. Each energy had a search for lower electronic states. rev-vdW-DF2's also tested for a magnet, and the other methods have spin only where it found one. Wavenumbers are with the slab held still, so by the reduced mass the stretch of a bond to one of its atoms is too low, by up to about half where that atom is much the lighter. Reactants and products are each at their lowest found, and apart, from runs that aren't among those timed here. Atoms count as bonded within 1.22 times the sum of their covalent radii plus 0.1 Å, and hollows of different stacking aren't told apart.", "search": "The learned potential PET-MAD began 18 scans and 40 guesses with the bonds half made, and refined the lowest, which it also tried at 24 other places. Another learned potential climbed from 32 copies of the lowest tops. DFT tried 3 of the lowest paths, and a lower one may exist. Moves between sites and conformers are taken to be faster than the step. One calculator jumped between all these structures, which is the likely cause of any warning on its trajectory's energy.", "known_errors": ["Against 15 barriers of small molecules on Ru, Rh, Ir and NiAl, derived from measurements (three are those of functionals that match molecular beams, one of them RPBE), the mean absolute error was 0.41 eV (46% of the mean size) in rev-vdW-DF2, 0.50 (55%) in r²SCAN+rVV10, 0.35 (39%) in optB88-vdW and 0.16 (18%) in RPBE. On average rev-vdW-DF2 put the 7 from the gas 0.56 eV (77%) too low, the 5 splittings on the surface 0.29 eV (31%) too low and the 3 recombinations 0.28 eV (22%) too high. In rev-vdW-DF2, 29 differences between them of over 0.2 eV (0.87 on average) were 58% off, and 86% had the right sign. So rev-vdW-DF2 missed our pass mark (0.2 eV and 25%, with differences under 50% off and 85% right in sign). RPBE met it. Trends between faces are barely tested. No measured case had a halogen, a precursor or a large ligand, or was on Mo or a silicide.", "In all 26 whole reactions that were checked against tabulated enthalpies (of metal halides, carbonyls and RuO₄), all four methods put the way from the gaseous precursor to the film too far uphill, by a mean 1.6 to 1.9 eV a molecule (47% to 57% of the mean size). Their spread doesn't show this error, and how it's shared among the steps is unknown.", "A random 162 steps were searched again on PET-MAD alone, about three times as hard and from another seed. In rev-vdW-DF2 its top was over 0.1 eV lower (about 14% of a typical barrier) in 24, and that much higher in 11. Only 10 of the lower ones were converged saddles that lead to the products, and those were at most 0.5 eV lower.", "As a test of the program alone, VASP made r²SCAN+rVV10 single points on the same structures for 1099 steps of smaller fragments without spin. Its barriers differed from our DFT code's by a mean 0.004 eV (0.6% of their mean size), and by at most 0.03."], "outcome": "The top is a saddle that was converged on DFT's forces, with a negative curvature along its mode. DFT relaxations from its two sides gave the structures before and after it. Those could stop at 0.05 eV/Å, so either may be a shelf and no true minimum.", "top_above_the_reactants_eV": {"rev-vdW-DF2": 0.39, "r²SCAN+rVV10": 0.33, "optB88-vdW": 0.37, "RPBE": 0.25, "range": "0.14 eV, 42% of their mean size (0.06 eV without RPBE)"}, "reaction_energy_eV": {"rev-vdW-DF2": 0.06, "r²SCAN+rVV10": 0.13, "optB88-vdW": 0.04, "RPBE": -0.23, "range": "0.36 eV, 313% of their mean size (0.09 eV without RPBE)", "signs": "differ, but only by RPBE's"}, "rates": {"about": "By transition-state theory, at kT/h over the highest in free energy of the top and the two sides, with no tunnelling, diffusion or count of equivalent paths. Where two fragments meet, a constant is per site, and is to be multiplied by both coverages. The adsorbate's atoms vibrate harmonically on a rigid slab, with imaginary modes and those under 50 cm⁻¹ raised to that, which understates the entropy of what is loosely bound.", "°C": [200, 300, 400], "forward": {"rev-vdW-DF2_zero_point_change_to_the_top_eV": -0.03, "rev-vdW-DF2_prefactor_over_the_top_at_300_°C_per_s": "1.5e+13", "log10_rate_constant_per_s": {"rev-vdW-DF2": [9.4, 10.1, 10.6], "r²SCAN+rVV10": [10.0, 10.6, 11.0], "optB88-vdW": [9.6, 10.3, 10.7], "RPBE": [10.8, 11.3, 11.6], "range": [1.4, 1.2, 1.0], "range_without_RPBE": [0.6, 0.5, 0.4]}}, "backward": {"rev-vdW-DF2_zero_point_change_to_the_top_eV": -0.02, "rev-vdW-DF2_prefactor_over_the_top_at_300_°C_per_s": "6.2e+11", "log10_rate_constant_per_s": {"rev-vdW-DF2": [8.4, 9.0, 9.5], "r²SCAN+rVV10": [9.8, 10.2, 10.4], "optB88-vdW": [8.5, 9.1, 9.5], "RPBE": [6.8, 7.7, 8.3], "range": [3.0, 2.5, 2.1], "range_without_RPBE": [1.4, 1.2, 0.9]}}}, "in_rev-vdW-DF2": {"apart": {"Ti(C2H5)I3*": "Ti to 4 Al and 1 Ti; C to 1 Al; I to 1 Al (×3)", "TiI3*": "Ti to 4 Al and 1 Ti; I to 1 Al (×2); I to 2 Al", "C2H5*": "C to 1 Al"}, "along_the_path": {"before": {"eV_against_the_top_on_the_structures_mesh": -0.4, "parting_Ti1–C2_Å": 2.43, "bonded": "Ti to 4 Al and 1 Ti; C to 1 Al; I to 1 Al (×3)"}, "top": {"eV_against_the_top_on_the_structures_mesh": 0.0, "parting_Ti1–C2_Å": 3.86, "bonded": "Ti to 4 Al and 1 Ti; C to 1 Al; I to 1 Al (×2); I to 2 Al"}, "after": {"eV_against_the_top_on_the_structures_mesh": -0.39, "parting_Ti1–C2_Å": 4.84, "bonded": "Ti to 4 Al and 1 Ti; C to 1 Al; I to 1 Al (×2); I to 2 Al"}}, "at_the_top": {"bonds_to_the_slab_Å": {"Ti1–Ti(s)": [2.7], "Ti1–Al(s)": [2.72, 2.9, 2.98, 3.18], "C2–Al(s)": [2.11], "I9–Al(s)": [2.86], "I10–Al(s)": [2.98, 3.0], "I11–Al(s)": [2.8]}, "own_bonds_Å": {"C2–C5": 1.53, "Ti1–I9": 2.74, "Ti1–I10": 2.88, "Ti1–I11": 2.82}, "bader_charge_e": -1.58, "bader_charges_e": {"Ti1": 1.01, "C2": -0.7, "C5": 0.02, "I9": -0.59, "I10": -0.6, "I11": -0.63}, "work_function_eV": {"clean": 4.3, "with_it": 4.44}, "d_band_centre_of_the_bonded_atoms_when_clean_eV": 1.23, "moment_of_the_cell_μB": 1.0, "largest_move_of_a_slab_atom_Å": 0.18, "wavenumbers_cm-1": "17 22 38 44 53 67 72 77 81 94 104 119 168 179 198 201 224 368 494 855 935 981 1156 1179 1357 1369 1428 1438 2729 2919 2937 2977 2990", "structure_Å": "Ti1 0.00 0.00 1.41; C2 2.94 -2.44 1.95; H3 2.42 -1.68 2.56; H4 4.00 -2.05 2.01; C5 2.88 -3.81 2.63; H6 3.25 -3.76 3.67; H7 3.49 -4.55 2.09; H8 1.85 -4.19 2.66; I9 1.95 1.27 2.85; I10 -2.21 1.43 2.58; I11 -0.79 -2.27 2.89; Ti(s) 0.43 -0.18 -1.25; Al(s) -0.94 -2.41 0.09; Al(s) 1.80 1.97 0.08; Al(s) 1.84 -2.27 0.16; Al(s) -0.94 2.10 -0.05; Al(s) -3.65 1.98 0.03"}}, "doubts": ["Some of these results are doubtful; see the notes after them."], "notes_on_the_results": {"doubts": ["Ti(C2H5)I3* has a moment in r²SCAN+rVV10 that differs from rev-vdW-DF2's by over 2 μB, so that energy may include the slab's own magnetism.", "On a rigid slab the saddle has no imaginary mode, so its lowest one is left out of the rates.", "The top has a moment in r²SCAN+rVV10 that differs from rev-vdW-DF2's by over 2 μB, so that energy may include the slab's own magnetism."]}, "run_times": ["a search for a fragment's poses with the learned potential PET-MAD (95 atoms): 631 s on 16 vCPUs (AMD EPYC).", "a search for a step's saddles with the learned potential PET-MAD (95 atoms): 1,722 s on 16 vCPUs (Intel Xeon).", "rev-vdW-DF2 search for a saddle and its ends in our DFT code, with the learned potential PET-MAD choosing the steps (95 atoms): 4,407 s on 16 vCPUs (Intel Xeon).", "rev-vdW-DF2 relaxation of a slab in our DFT code (84 atoms): 22 s on 16 vCPUs (AMD EPYC).", "rev-vdW-DF2 single point on a slab in our DFT code, with a search for lower electronic states, 3 runs (84 to 95 atoms): 16 to 228 s each on 16 vCPUs (AMD EPYC, Intel Xeon).", "r²SCAN+rVV10 single point on a slab in our DFT code, with a search for lower electronic states, 2 runs (84 to 95 atoms): 87 to 1,346 s each on 16 vCPUs (AMD EPYC, Intel Xeon).", "optB88-vdW single point on a slab in our DFT code, with a search for lower electronic states, 2 runs (84 to 95 atoms): 23 to 369 s each on 16 vCPUs (AMD EPYC, Intel Xeon).", "RPBE single point on a slab in our DFT code, with a search for lower electronic states, 2 runs (84 to 95 atoms): 21 to 260 s each on 16 vCPUs (AMD EPYC, Intel Xeon).", "searches for saddles and their ends with a learned potential, and not DFT (95 atoms): 46 s on one shared H100.", "rev-vdW-DF2 force constants of an adsorbate by finite differences in our DFT code, 2 runs (95 atoms): 592 to 1,770 s each on 16 vCPUs (AMD EPYC, Intel Xeon)."]}